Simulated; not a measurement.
{"formula": "HgGeS", "space_group": "P3m1", "property": "electronic permittivity and Born charges", "method": {"name": "HSE06 perturbation theory, with the ions held, on the structure from r²SCAN+rVV10", "program": "dft", "known_error": "In our tests of HSE06 on 19 crystals without moments, the electronic permittivity was typically 2% from the measured one, and at worst 35% too low."}, "notes": ["The indices and the reflectance, at normal incidence, hold well below the gap and above the vibrations, and the polarisability is by Clausius and Mossotti's relation. A single permittivity is a mean over directions, and the single index and the reflectance follow from the mean electronic permittivity. The principal indices are listed lowest first, and the birefringence is their spread.", "Tensors have x along a and y in the plane of a and b, and a Born tensor is that of the atom at its site's listed position, with a row for each direction of the field.", "The structure's stability wasn't tested in HSE06.", "The values leave out spin–orbit coupling.", "The remaining notes are on the crystal's structure and ground state.", "Without spin–orbit coupling, a narrow gap in r²SCAN+rVV10 of a compound of Sb, Te, Hg or Tl can be too wide as well as too narrow."], "caution": "Some of these results are doubtful; see the notes after them.", "values": {"electronic_permittivity": 11.3, "refractive_index": 3.36, "principal_refractive_indices": [2.963, 3.543, 3.543], "birefringence": 0.58, "reflectance_below_the_gap": 0.293, "electronic_polarisability_Å3_per_formula_unit": 13.9, "electronic_permittivity_tensor": [[12.6, 0, 0], [0, 12.6, 0], [0, 0, 8.78]], "born_charges_e": [{"site": "Hg", "mean": 0.15, "tensor": [[0.18, 0, 0], [0, 0.18, 0], [0, 0, 0.08]]}, {"site": "Ge", "mean": 2.11, "tensor": [[2.46, 0, 0], [0, 2.46, 0], [0, 0, 1.39]]}, {"site": "S", "mean": -2.25, "tensor": [[-2.64, 0, 0], [0, -2.64, 0], [0, 0, -1.48]]}]}, "structure": {"cell": {"a": 3.438, "c": 7.331}, "sites": [["Hg", "1a", 0, 0, 0], ["Ge", "1b", "1/3", "2/3", 0.3986], ["S", "1c", "2/3", "1/3", 0.5833]], "relaxed_in": "r²SCAN+rVV10", "starting_structure": "a calculated one from the Alexandria database"}, "ground_state": {"method": "r²SCAN+rVV10", "program": "dft", "energy_above_hull_meV_per_atom": 83, "magnetic_order": "none"}, "notes_on_the_results": {"notes": ["Where the gap without exact exchange is narrow or closed, as it is here, HSE06's electronic permittivity can be far off."]}, "run_times": {"this_property": ["HSE06 single point (3 atoms, 75 k-points): 7 s on 16 vCPUs (AMD EPYC).", "HSE06 DFPT permittivity and Born charges with their ground state (3 atoms, 75 k-points, 2,048-point non-uniform k-mesh for the field's response in a reduced basis, 32-point k-mesh for the exact exchange in that response): 24 min on 16 vCPUs (AMD EPYC).", "Together these used 6.3 vCPU-hours."]}}